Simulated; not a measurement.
{"formula": "CdSnAs2", "space_group": "I-42d", "property": "the elastic constants, and the bulk, shear and Young's moduli", "method": {"name": "small strains, starting from the crystal as relaxed in r²SCAN", "program": "our DFT code", "run_in": "r²SCAN", "as_run": ["Our DFT code strained the relaxed crystal, in r²SCAN."], "in_general": "The cell is strained slightly along each independent direction, its atoms are relaxed, and the elastic constants are read from the stresses, in the ground state's own method and magnetic order. The moduli are Hill's means for a dense polycrystal at 0 K. They say how a perfect crystal gives at first, and nothing of when it yields or breaks. Our DFT code, VASP or ABINIT gives the forces and stresses, and our own scripts fit the constants to them. Outside our DFT code they also relax the atoms, and they correct VASP's stress for its cutoff."}, "notes": ["Our DFT code strained the relaxed crystal, in r²SCAN."], "values": {"bulk_modulus_in_GPa": 55, "shear_modulus_in_GPa": 26, "Young's_modulus_in_GPa": 67}, "structure": {"cell": {"a": 6.142, "c": 12.03}, "sites": [["Cd", "4a", 0, 0, 0], ["Sn", "4b", 0, 0, 0.5], ["As", "8d", 0.2545, 0.25, 0.125]], "relaxed_in": "r²SCAN", "starting_structure": "a calculated one from the Materials Project"}, "notes_on_the_results": {"notes": ["Elastic constants in GPa (atoms relaxed under strains of about 2%, x along a and y in the plane of a and b): C₁₁ = 77.6, C₁₂ = 43.9, C₁₃ = 44.5, C₃₃ = 75.5, C₄₄ = 35.2, C₆₆ = 34.1.", "A polycrystal, by Hill's mean: bulk modulus 55.2 GPa, shear modulus 25.7 GPa, Young's modulus 66.7 GPa, Poisson's ratio 0.30."]}, "run_times": {"this_calculation": ["Our DFT code, r²SCAN relaxation in a fixed cell for the elastic constants, 4 runs (8 atoms, 11×11×11 k-mesh): from 2.0 min (6 steps) to 8.6 min (5 steps) on 16 vCPUs, summing to 18 min."]}}